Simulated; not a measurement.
{"conductor": "IrSi (MnP type)", "space_group": "Pnma (62)", "shape": "a free-standing wire along [100]", "atoms_in_the_bare_cut's_repeat": "Ir6Si6", "nominal_diameter_nm_at_r²SCAN's_lattice": 0.62, "series": ["The wires of IrSi (MnP type) along [100]"], "about": "The ballistic conductance counts the channels that are open along the current, with the atoms at rest. It's the most that this perfect periodic structure could pass, with ideal contacts, and isn't a resistivity: a real line conducts far less once it's longer than a mean free path, and roughness can scatter its surface's states most.", "method": "Plane-wave PAW DFT in VASP, in r²SCAN, PBEsol and RPBE, at 450 eV, with the datasets Si and Ir, about 11 Å of vacuum and no dipole correction. The structure is r²SCAN's, and in PBEsol and RPBE it's scaled evenly to that method's own bulk volume, without being relaxed again. The self-consistent run, which gives the work function, has a Gaussian smearing of 0.06 eV, and k-points that span 60 Å or more. In its fixed potential we took the bands and their slopes at 52 k-points in r²SCAN, on a mesh that is 5 times as fine near the Fermi level. Our own script then continued each level linearly across its cell of that mesh, found the chemical potential at 300 K, and averaged the number of open channels over the electrons' energies. The bulk's values are calculated likewise, along the same direction. The nominal diameter and cross-section are those of a cylinder that holds the conductor's atoms at the bulk's mean volume for an atom. The excess energy is at 0 K, over as much of the bulk crystal as its atoms make. 1 fΩ m² is 10⁻¹⁵ Ω m², and one quantum is 77.5 µS.", "structure_found_by": "Of the round cuts of about this diameter through the crystal, we took the one that breaks the fewest bonds for its girth and keeps near the formula, by a count of bonds and not by DFT. It keeps r²SCAN's bulk lattice along its axis, in the shortest repeat. PBEsol relaxed all its atoms, both as cut and from a shaken start with no symmetry. The shaken one ended no lower, to within 5 meV, so r²SCAN then relaxed the other. Longer repeats and other packings weren't searched, so it needn't be the lowest form, and a real wire might reconstruct or break up. r²SCAN's relaxation has 0.1 eV of smearing, and k-points that span 80 Å or more. With those it also tried a start with parallel moments and one with mixed signs. The cell is 0.063 eV lower with moments, so it was relaxed again with them, and the other methods start from those. Each method's final run also started from larger moments, whose state is taken, with no further relaxation, if it's over 3 meV lower. r²SCAN was also searched again with its final run's settings, from parallel and mixed moments, and the lowest settled state is taken if it's over 3 meV lower, in that method alone and with no further relaxation. Another magnetic order may be lower still.", "tests": "Our sums gave free electrons' exact conductance within 1% in one, two and three dimensions, but they can miscount at a node or a small gap, usually upwards, unless the mesh there is very fine. Several metals' bulk conductances are within about 1% of those that a second code, our DFT code, gave by another method, and CoSi's and CuAl2's within 3%. A finer mesh moved most tested bulks' by at most about 1%. In six wires, of Cu, Ru, Mo, NiAl, CoSi and NbAs, a cutoff of 600 eV, 5 Å more vacuum or denser k-points in the self-consistent run moved r²SCAN's conductance by at most 1.3%, its excess energy by 0.2% and its work function by 0.09 eV (2%). Two other settings matter more. ", "lab_check": "The conductance hasn't been checked against measurements. The work functions missed our check, on 24 clean faces of ten elements, in films of 1.5 nm or more, against Derry, Kern and Worth's recommended values (as arXiv:1902.07811 quotes them). On average r²SCAN's were 0.28 eV (5.9%) off, PBEsol's 0.20 eV (4.2%) and RPBE's 0.41 eV (8.7%), mostly too low, where our mark was 5%. Their changes between faces were 38 to 43% off, against a mark of 35%, though about 89% had the right sign.", "doubts": ["Some of these results are doubtful; see the notes after them."], "results": {"r²SCAN": {"ballistic_conductance_along": {"[100]": {"in_quanta_of_2e2_over_h": 2.0, "per_area_of_the_cross_section_per_fOhm_m2": 0.506, "the_bulk's_per_fOhm_m2": 0.188, "over_the_bulk's": 2.69, "quanta_with_the_chemical_potential_shifted_by_eV": {"-0.2": 2.31, "-0.1": 2.14, "+0.1": 2.09, "+0.2": 2.03}, "percent_in_the_up_spin": 26, "conductivity_over_the_bulk's_if_all_states_had_one_lifetime": 4.56}}, "density_of_states_at_the_chemical_potential_per_eV_and_atom_of_the_conductor": 0.325, "the_bulk's_density_of_states": 0.323, "work_function_eV": 4.89, "excess_energy_eV_per_atom": 1.314, "excess_energy_per_nominal_surface_J_m2": 2.32, "moments_in_the_atoms'_spheres_muB": {"least": -0.01, "most": 0.51, "sum": 1.03}}, "PBEsol": {"lengths_scaled_by": 0.9965, "ballistic_conductance_along": {"[100]": {"in_quanta_of_2e2_over_h": 3.24, "per_area_of_the_cross_section_per_fOhm_m2": 0.824, "the_bulk's_per_fOhm_m2": 0.2, "over_the_bulk's": 4.12, "quanta_with_the_chemical_potential_shifted_by_eV": {"-0.2": 2.52, "-0.1": 3.4, "+0.1": 2.17, "+0.2": 1.63}, "percent_in_the_up_spin": 49, "conductivity_over_the_bulk's_if_all_states_had_one_lifetime": 6.16}}, "density_of_states_at_the_chemical_potential_per_eV_and_atom_of_the_conductor": 0.842, "the_bulk's_density_of_states": 0.352, "work_function_eV": 4.92, "excess_energy_eV_per_atom": 1.375, "excess_energy_per_nominal_surface_J_m2": 2.44, "moments_in_the_atoms'_spheres_muB": {"least": 0.0, "most": 0.18, "sum": 0.5}}, "RPBE": {"lengths_scaled_by": 1.0094, "ballistic_conductance_along": {"[100]": {"in_quanta_of_2e2_over_h": 2.64, "per_area_of_the_cross_section_per_fOhm_m2": 0.656, "the_bulk's_per_fOhm_m2": 0.197, "over_the_bulk's": 3.32, "quanta_with_the_chemical_potential_shifted_by_eV": {"-0.2": 2.58, "-0.1": 3.22, "+0.1": 2.26, "+0.2": 1.94}, "percent_in_the_up_spin": 42, "conductivity_over_the_bulk's_if_all_states_had_one_lifetime": 5.46}}, "density_of_states_at_the_chemical_potential_per_eV_and_atom_of_the_conductor": 0.541, "the_bulk's_density_of_states": 0.371, "work_function_eV": 4.76, "excess_energy_eV_per_atom": 1.091, "excess_energy_per_nominal_surface_J_m2": 1.89, "moments_in_the_atoms'_spheres_muB": {"least": 0.0, "most": 0.33, "sum": 0.8}}, "PBEsol+SOC": {"no_result": "It's magnetic in PBEsol, and we added spin–orbit coupling only where there are no moments."}}, "agreement_on_the_conductance_per_area": {"[100]": {"range_across_methods_as_percent_of_their_mean": 48, "it_is": "above the bulk's in every method"}}, "inside_the_wire": {"about": "In r²SCAN. The shares of the conductance along [100] weigh each state by its projections on the atoms' spheres, which favour d orbitals.", "a_bond_joins_atoms_of_the_ideal_cut_within_A": 2.89, "percent_of_the_bulk's_bonds_lost": 33, "mean_change_in_a_bond's_length_percent": -1.9, "widest_distance_across_between_nuclei_A": 4.9, "percent_of_atoms_that_lost_a_bond": 92, "percent_of_the_conductance_on_those": 99}, "structure_in_r²SCAN": {"repeat_A": [[5.5489, 0.0, 0.0]], "currents'_directions": {"[100]": [1.0, 0.0, 0.0]}, "atoms_A": [["Si", 1.061, 4.225, 6.95], ["Ir", 2.731, 2.576, 7.631], ["Ir", 2.731, 5.874, 7.631], ["Si", 4.128, 4.225, 8.537], ["Ir", -0.085, 2.435, 8.027], ["Ir", -0.085, 6.015, 8.027], ["Si", 4.489, 2.613, 5.851], ["Si", 4.489, 5.837, 5.851], ["Ir", 2.869, 4.225, 5.304], ["Ir", 0.193, 4.225, 4.822], ["Si", 1.594, 2.969, 9.592], ["Si", 1.594, 5.481, 9.592]], "their_moments_muB": [0.0, 0.24, 0.24, 0.0, 0.0, 0.0, 0.0, 0.0, 0.5, 0.07, -0.01, -0.01]}, "notes_on_the_results": {"doubts": ["It has moments in r²SCAN, unlike the bulk in these runs. r²SCAN tends to overestimate a metal's moments, so they may be too large or spurious.", "The methods differ by over half on the largest moment, which is part of their spread."]}, "run_times": ["r²SCAN relaxation of a bulk crystal, in VASP, 2 runs (8 atoms): 68 to 396 s each on 16 vCPUs (AMD EPYC).", "r²SCAN bands of a bulk crystal, in VASP (8 atoms): 623 s on 32 vCPUs (AMD EPYC).", "PBEsol relaxation of a bulk crystal, in VASP, 2 runs (8 atoms): 51 to 245 s each on 16 vCPUs (AMD EPYC).", "PBEsol bands of a bulk crystal, in VASP (8 atoms): 391 s on 32 vCPUs (AMD EPYC).", "RPBE relaxation of a bulk crystal, in VASP, 2 runs (8 atoms): 37 to 242 s each on 16 vCPUs (AMD EPYC).", "RPBE bands of a bulk crystal, in VASP (8 atoms): 320 s on 32 vCPUs (AMD EPYC).", "PBEsol bands with spin–orbit coupling of a bulk crystal, in VASP (8 atoms): 1,345 s on 32 vCPUs (Intel Xeon).", "PBEsol relaxation of a wire, in VASP, 2 runs (12 atoms): 381 to 422 s each on 32 vCPUs (AMD EPYC).", "r²SCAN relaxation of a wire, in VASP, 2 runs (12 atoms): 255 to 437 s each on 32 vCPUs (AMD EPYC).", "r²SCAN single point of a wire, in VASP, 5 runs (12 atoms): 227 to 480 s each on 32 vCPUs (AMD EPYC).", "r²SCAN bands of a wire, in VASP (12 atoms): 782 s on 32 vCPUs (Intel Xeon).", "r²SCAN single point of a bulk crystal, in VASP (8 atoms): 252 s on 16 vCPUs (AMD EPYC).", "PBEsol bands of a wire, in VASP (12 atoms): 548 s on 32 vCPUs (AMD EPYC).", "PBEsol single point of a wire, in VASP (12 atoms): 60 s on 32 vCPUs (AMD EPYC).", "PBEsol single point of a bulk crystal, in VASP (8 atoms): 129 s on 16 vCPUs (Intel Xeon).", "RPBE bands of a wire, in VASP (12 atoms): 432 s on 32 vCPUs (Intel Xeon).", "RPBE single point of a wire, in VASP (12 atoms): 102 s on 32 vCPUs (Intel Xeon).", "RPBE single point of a bulk crystal, in VASP (8 atoms): 112 s on 16 vCPUs (AMD EPYC)."]}